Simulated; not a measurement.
{"formula": "NaPaAs2", "space_group": "R-3m", "property": "effective masses", "method": {"name": "r²SCAN+rVV10 without spin–orbit coupling or phonons, as the bare bands' conductivity masses, averaged over each edge's carriers at 300 K", "program": "The DFT code and BoltzTraP2 26.3.1"}, "notes": ["A carrier's mass is the harmonic mean over directions.", "The distance to the next band is the least at one k-point, among the states within 0.1 eV of the edge.", "In reality an actinide's 5f bands are much changed by spin–orbit coupling and by correlation, which are left out, so the figures for any edge that is made of them are only a rough guide.", "Coordinates of k are in the reciprocal axes of the conventional cell.", "The remaining notes are on the crystal's structure and ground state.", "Few compounds of Pa have been made, so a missing competing phase is likelier than usual.", "The gap in r²SCAN+rVV10 is typically 20 to 30% too narrow, by our tests."], "caution": "Some of these results are doubtful; see the notes after them.", "structure": {"cell": {"a": 4.218, "c": 20.067}, "sites": [["Na", "3a", 0, 0, 0], ["Pa", "3b", 0, 0, 0.5], ["As", "6c", 0, 0, 0.2391]], "relaxed_in": "r²SCAN+rVV10", "starting_structure": "a calculated one from the Alexandria database"}, "values": {"electron_mass_mₑ": 5.2, "electron_masses_by_direction_mₑ": {"in the ab plane": 9.8, "along c": 2.6}, "electron_density_of_states_mass_mₑ": 13, "effective_density_of_conduction_states_at_300_K_per_cm3": 1.2e+21, "conduction_bottom_at": "near k = (0, 0.22, 1.4)", "distance_to_the_next_conduction_band_eV": 0.06, "hole_mass_mₑ": 1.1, "hole_masses_by_direction_mₑ": {"in the ab plane": 0.96, "along c": 1.4}, "hole_density_of_states_mass_mₑ": 8.9, "effective_density_of_valence_states_at_300_K_per_cm3": 6.7e+20, "valence_top_at": "near k = (0.24, 0.24, 1.5)", "distance_to_the_next_valence_band_eV": 0.28}, "ground_state": {"method": "r²SCAN+rVV10", "program": "dft", "energy_above_hull_meV_per_atom": 0, "magnetic_order": "none"}, "notes_on_the_results": {"notes": ["The valence band comes within 0.02 eV of its top at a point near k = (0.05, 0.25, 0.63) too.", "HSE06 puts the conduction bottom near k = (0.29, 0, 1.25), so the electrons' masses may differ from these.", "HSE06 puts the valence top near k = (0.14, 0.14, 0), so the holes' masses may differ from these."], "on_the_method": {"known_error": "We have no test on bands as narrow as its electrons', whose masses depend strongly on the functional, and whose real carriers often hop as small polarons."}}, "run_times": {"this_property": ["r²SCAN+rVV10 single point with band energies, 7 runs (4 atoms, 108 k-points): from 4 s (bands at 58 k-points) to 13 s (bands at 320 k-points) on 4 vCPUs (AMD EPYC), summing to 57 s.", "BoltzTraP2, band interpolation and Boltzmann transport (4 atoms, 6 bands, 818 irreducible k-points): 39 s on 4 vCPUs (Intel Xeon).", "Together these used 6.4 vCPU-minutes."]}}